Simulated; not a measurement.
{"formula": "MgHg4Te5", "space_group": "I-4m2", "property": "surface energy and band edges", "of": {"face": "(1 0 1)", "terminations": ["Hg, with Te at 0.23 Å, Hg at 0.92 Å, Te at 1.15 Å and Mg at 1.83 Å beneath it as cut", "Te, with Hg at 0.23 Å, Te at 0.92 Å, Hg at 1.15 Å, Te at 1.84 Å and Mg at 2.06 Å beneath it as cut"]}, "method": {"name": "r²SCAN+rVV10 on a slab", "program": "dft"}, "notes": ["The cut breaks 5.3 Hg–Te (2.82 to 2.83 Å) and 1.3 Mg–Te (2.78 Å) bonds per nm², for the two new faces together.", "The slab's two sides differ, so its energy and stress are their means, and any pair of numbers is in the order of the terminations.", "The slab is bare and stoichiometric. A learned potential (PET-OMat) chose its cut.", "The values leave out spin–orbit coupling.", "The remaining notes are on the crystal's structure and ground state.", "With spin–orbit coupling a gap in r²SCAN+rVV10 is usually too narrow, so it needn't be nearer the real one than the gap without."], "caution": "Some of these results are doubtful; see the notes after them.", "values": {"mean_surface_energy_J_per_m2": null, "ionisation_energy_eV": null, "electron_affinity_eV": null}, "structure": {"cell": {"a": 4.612, "c": 32.401}, "sites": [["Mg", "2a", 0, 0, 0], ["Hg", "4e", 0, 0, 0.1996], ["Hg", "4e", 0, 0, 0.401], ["Te", "2c", 0, 0.5, 0.25], ["Te", "4f", 0, 0.5, 0.0481], ["Te", "4f", 0, 0.5, 0.6493]], "relaxed_in": "r²SCAN+rVV10", "starting_structure": "a calculated one from the Materials Project", "slab": {"atoms": 50, "thickness_A": 22.8, "surface_cell": {"a": 4.61, "b": 16.53, "gamma": 98.0}}}, "ground_state": {"method": "r²SCAN+rVV10", "program": "dft", "energy_above_hull_meV_per_atom": 7, "magnetic_order": "none"}, "notes_on_the_results": {"notes": ["As cut, the slab seems to have an electric field inside, from a polar cut or from charge that passes between its sides, and it wasn't relaxed. Another termination of this face needn't have one. Such a field tilts a slab's levels, and makes its energy depend on its thickness. So its figures are unreliable, and none is given as a value.", "The remaining notes are on the crystal's structure and ground state.", "In r²SCAN+rVV10, a gap as narrow as this crystal's is often half the real one, or less."], "on_the_method": {"known_error": "None applies, since it gives no value."}}, "run_times": {"this_property": ["The learned potential PET-OMat, first guess at the structure, which DFT may not use (10 atoms): 7 s on 4 vCPUs (AMD EPYC).", "The learned potential PET-OMat, screening and relaxations of candidate slabs, 4 runs (at most 128 atoms): from 45 s (1 face) to 5.9 min (14 faces) on 16 vCPUs (AMD EPYC), summing to 8.7 min.", "r²SCAN+rVV10 single point, 17 runs: from 24 s (50 atoms, 3 k-points, cell with vacuum) to 4.4 min (50 atoms, 48 k-points, cell with vacuum) on 16 vCPUs (AMD EPYC), summing to 26 min.", "r²SCAN+rVV10 single point, 2 runs (20 atoms, 9 k-points, cell with vacuum): 42 to 43 s each on 4 vCPUs (AMD EPYC).", "r²SCAN+rVV10 single point (20 atoms, 75 k-points): 4 s on one H100 GPU.", "r²SCAN+rVV10 single point, 4 runs: from 30 s (10 atoms, 112 k-points) to 97 s (20 atoms, 25 k-points, cell with vacuum) on 4 vCPUs, summing to 3.5 min.", "r²SCAN+rVV10 single point, 2 runs (50 atoms, cell with vacuum): 50 s (7 k-points) and 65 s (10 k-points) on 16 vCPUs (AMD EPYC).", "r²SCAN+rVV10 relaxation in a fixed cell, 2 runs (cell with vacuum): 32 s (20 atoms, 16 k-points, 5 steps) and 70 s (50 atoms, 4 k-points, 7 steps) on 16 vCPUs (AMD EPYC).", "r²SCAN+rVV10 relaxation in a fixed cell (50 atoms, 5 k-points, cell with vacuum, 5 steps): 6 s on one H100 GPU.", "r²SCAN+rVV10 relaxation in a fixed cell, 5 runs (cell with vacuum): from 35 s (20 atoms, 16 k-points, 5 steps) to 2.5 min (80 atoms, 5 k-points, 6 steps) on 16 vCPUs, summing to 7.0 min.", "r²SCAN+rVV10 single point with band energies, 4 runs (cell with vacuum): from 74 s (40 atoms, 25 k-points, bands at 13 k-points) to 4.7 min (80 atoms, 7 k-points, bands at 13 k-points) on 16 vCPUs (AMD EPYC), summing to 12 min.", "r²SCAN+rVV10 single point with band energies, 2 runs (10 atoms, bands at 1 k-point): 13 s (49 k-points) and 18 s (81 k-points) on 4 vCPUs (AMD EPYC).", "HSE06 single point with band energies (10 atoms, 49 k-points, bands at 1 k-point): 27 s on 16 vCPUs (AMD EPYC).", "HSE06 single point with band energies (10 atoms, 49 k-points, bands at 3 k-points): 34 s on 16 vCPUs (AMD EPYC).", "HSE06 single point, 4 runs (cell with vacuum): from 68 s (20 atoms, 9 k-points) to 5.0 min (50 atoms, 4 k-points) on 16 vCPUs (AMD EPYC), summing to 12 min.", "Together these used 19 vCPU-hours and 10 s of an H100.", "These runs were for 6 cuts of its faces together."]}}